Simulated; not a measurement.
{"formula": "La2Mg4IrCu", "space_group": "Amm2", "property": "Bader charges", "method": {"name": "r²SCAN, with Bader's analysis of the density", "program": "our DFT code", "known_error": "In our tests on over 100 crystals, our DFT code's and VASP's mean charges of an element differed by 0.01 e in the median, and by about 0.3 e at most, in perchlorates, where our DFT code's match a calculation with all the electrons."}, "notes": ["Sites are numbered by element in the order of the structure's list, and are given only where an element's atoms differ by 0.05 e or more.", "A Bader charge is not an oxidation state: in a salt it's usually smaller, and in an alloy it also counts how the atoms share the space.", "Our own script averages the atoms' charges, and gives any maximum of the density on a bond between two like atoms of a non-metal or metalloid to those atoms.", "Electrons between the atoms, as in an electride, count as an atom's unless the density has a maximum there.", "The values leave out spin–orbit coupling."], "values": {"mean_charges_e": {"La": 1.12, "Mg": 0.98, "Ir": -3.6, "Cu": -2.57}, "charges_of_unlike_sites_e": {"La1": 1.2, "La2": 1.04, "Mg1": 1.02, "Mg2": 0.94}, "mean_basin_volumes_Å3": {"La": 26.6, "Mg": 12.5, "Ir": 45.0, "Cu": 36.4}}, "structure": {"cell": {"a": 8.324, "b": 4.307, "c": 10.298}, "sites": [["La", "2a", 0, 0, 0], ["La", "2b", 0.5, 0, 0.1191], ["Mg", "4c", 0.1925, 0, 0.7175], ["Mg", "4c", 0.3017, 0, 0.4055], ["Ir", "2a", 0, 0, 0.2823], ["Cu", "2b", 0.5, 0, 0.8319]], "relaxed_in": "r²SCAN", "starting_structure": "a calculated one from the Open Quantum Materials Database"}, "ground_state": {"method": "r²SCAN", "program": "our DFT code", "energy_above_hull_meV_per_atom": 0, "magnetic_order": "none"}, "run_times": {"this_property": ["Our DFT code, r²SCAN single point with Bader charges (8 atoms, 480 k-points): 47 s on 4 vCPUs (AMD EPYC)."]}}